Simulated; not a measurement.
{"formula": "Ni2VSn", "space_group": "C2/m", "property": "relaxed structure and ground state", "method": {"name": "HSEsol", "program": "dft", "in_general": "The crystal is relaxed with density functional theory in a plane-wave PAW code, using HSEsol, a hybrid of PBEsol with a quarter of exact exchange at short range, with spin. DFT starts from a learned potential's guess (PET-MAD or PET-OMat) where that lies near the starting structure, and from the starting structure too where the guess goes far. A few collinear magnetic orders are tried wherever a moment survives, and the relaxation keeps the starting symmetry unless such an order lowers it. All this is at 0 K, for perfectly ordered crystals, without zero-point energy, spin–orbit coupling, a Hubbard U or long-range dispersion forces. Here r²SCAN relaxes each crystal first and searches its magnetic orders. HSEsol then relaxes it again on a coarser k-mesh, and its energy is corrected to the usual mesh by the change that r²SCAN shows between the two. In HSE06, where we tested it, that leaves an error of about 2 meV per atom in an insulator, and up to 20 in a metal. Where both functionals give a crystal no moments and a gap of over 0.15 eV, and r²SCAN shows that the coarser mesh displaces its structure, that is corrected in the same way.", "caveats": ["Elemental Ni's magnetic order and energy are in doubt, since its d orbitals have several states. In our tests in HSE06, a ferromagnet of lower symmetry lay 0.05 eV per atom below the cubic one that was compared.", "In a magnetic alloy or element, HSEsol has several states of the d orbitals, and one of lower symmetry may lie below this one. In our tests in HSE06 one did in four of eight such metals, by 0.04 to 0.21 eV per atom. Opposed spins can themselves lower the symmetry and reach such a state, so the difference between the two orders may be off by as much.", "HSEsol keeps HSE06's screening length, which HSE06's authors chose partly by its agreement with 13 solids' measured band gaps."]}, "notes": ["In a magnetic alloy or element, HSEsol has several states of the d orbitals, and one of lower symmetry may lie below this one. In our tests in HSE06 one did in four of eight such metals, by 0.04 to 0.21 eV per atom. Opposed spins can themselves lower the symmetry and reach such a state, so the difference between the two orders may be off by as much.", "HSEsol began from r²SCAN's result, and ran on a coarser k-mesh. Its energy is corrected to the usual mesh by the change that r²SCAN shows between the two, which in a metal leaves it uncertain by 5 to 20 meV per atom.", "Elemental Ni's magnetic order and energy are in doubt, since its d orbitals have several states. In our tests in HSE06, a ferromagnet of lower symmetry lay 0.05 eV per atom below the cubic one that was compared."], "structure": {"cell": {"a": 7.479, "b": 4.132, "c": 7.5, "beta": 112.85}, "sites": [["Ni", "4i", 0.1235, 0, 0.3729], ["Ni", "4i", 0.3744, 0, 0.1254], ["V", "4i", 0.2523, 0, 0.7511], ["Sn", "2a", 0, 0, 0], ["Sn", "2d", 0, 0.5, 0.5]], "relaxed_in": "HSEsol", "starting_structure": "a measured one from the Crystallography Open Database", "before_relaxation": {"space_group": "Fm-3m", "cell": {"a": 6.035}, "sites": [["Ni", "8c", 0.25, 0.25, 0.25], ["V", "4a", 0, 0, 0], ["Sn", "4b", 0.5, 0.5, 0.5]]}}, "values": {"volume_Å3_per_atom": 13.35, "density_g_per_cm3": 8.93, "formation_energy_eV_per_atom": -0.315, "band_gap_eV": 0.0, "magnetic_order": "antiferromagnetic", "net_spin_moment_μB_per_formula_unit": 0.0, "largest_atomic_spin_moment_μB": 1.95}, "measured": ["Measured at an unlisted temperature, in space group Fm-3m: a = 6.035 Å (Dopovidi Akademii Nauk Ukrains'koi RSR, page 1606, 1963; COD 1522212). The relaxed volume is 2.8% smaller. The relaxed crystal is less symmetric than the measured one: its cell's shape differs by strains of up to 4.3%, and its atoms are displaced by up to 0.02 Å. The measured crystal has half as many atoms in its primitive cell."], "notes_on_the_results": {"notes": ["Relaxed Ni₂VSn: space group C2/m, which is within 0.1 Å of space group I4/mmm, 8 atoms in the primitive cell, 13.35 Å³ per atom, 8.93 g/cm³", "The crystal began in space group Fm-3m with 4 atoms in the primitive cell, and lost some of that symmetry.", "Neighbours: Ni1 has 4 V (2 at 2.58, 1 at 2.59 and 1 at 2.62 Å), 4 Sn (1 at 2.58, 2 at 2.59 and 1 at 2.60 Å) and 4 Ni (2 at 2.92 and 2 at 2.95 Å). Ni2 has 4 V (1 at 2.58 and 3 at 2.59 Å), 4 Sn (1 at 2.58 and 3 at 2.59 Å) and 4 Ni at 2.92 Å. V has 8 Ni (3 at 2.58, 4 at 2.59 and 1 at 2.62 Å) and 6 Sn at 2.92 to 3.13 Å. Sn1 has 8 Ni (4 at 2.58 and 4 at 2.59 Å) and 6 V (4 at 2.92 and 2 at 3.13 Å). Sn2 has 8 Ni (6 at 2.59 and 2 at 2.60 Å) and 6 V (4 at 2.94 and 2 at 3.11 Å).", "Formation energy: −0.315 eV per atom, from ferromagnetic fcc Ni (space group Fm-3m), bcc V (space group Im-3m, ferromagnetic in the lowest state that our search found in HSEsol, unlike the real metal) and grey Sn (space group Fd-3m).", "Magnetism: antiferromagnetic, with no net moment. Spins are parallel out to 4.13 Å, and opposed in all of the V–V pairs at 4.17 Å and in 3/4 at 4.28 Å. The moments within atomic spheres, whose radii are about 0.4 of each atom's shortest bond and so grow with it, are V ±1.95, Sn1 ±0.04 μB. r²SCAN searched the magnetic orders from eight collinear starts, and its best with opposed spins was then relaxed in HSEsol, as were parallel spins. In HSEsol it lies 171 meV per V below them, give or take 80 on these k-meshes. In r²SCAN itself, the best order with opposed spins lies 52 meV per V below parallel spins.", "r²SCAN had relaxed the crystal to 13.62 Å³ per atom.", "Band gap (HSEsol): none, so it is a metal."]}, "run_times": {"this_calculation": ["r²SCAN single point, 10 runs: from 4 s (4 atoms, 8×8×8 k-mesh, light settings) to 28 s (16 atoms, 128 k-points, spin-polarised, light settings) on 4 vCPUs, summing to 2.5 min.", "r²SCAN single point, 6 runs (spin-polarised): from 11 s (16 atoms, 128 k-points) to 65 s (16 atoms, 1,024 k-points) on 16 vCPUs, summing to 2.4 min.", "r²SCAN relaxation (4 atoms, 9×9×9 k-mesh, spin-polarised, 4 steps): 9 s on 4 vCPUs (AMD EPYC).", "r²SCAN relaxation, 3 runs (spin-polarised): from 11 s (4 atoms, 16×16×16 k-mesh, 4 steps) to 46 s (16 atoms, 200 k-points, 7 steps) on 16 vCPUs, summing to 68 s.", "HSEsol single point, 2 runs (16 atoms, 128 k-points, spin-polarised): 7.5 to 12 min each on 32 vCPUs (AMD EPYC).", "HSEsol single point, 2 runs (4 atoms, 8×8×8 k-mesh, spin-polarised): 85 to 99 s each on 16 vCPUs.", "HSEsol relaxation (16 atoms, 128 k-points, spin-polarised, 5 steps): 35 min on 32 vCPUs (AMD EPYC).", "HSEsol relaxation (4 atoms, 8×8×8 k-mesh, spin-polarised, 4 steps): 2.5 min on 16 vCPUs (AMD EPYC).", "Together these used 32 vCPU-hours."]}}